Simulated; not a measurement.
{"formula": "Zr2Rh5AlB2", "space_group": "P4/mbm", "property": "orbital make-up of the electronic states", "method": {"name": "r²SCAN, with Löwdin's projections of the states", "program": "our DFT code", "known_error": "In our tests on 61 crystals, our DFT code and VASP agreed within 0.05 eV on a centre and 1 point on a share nine times in ten, but another choice of orbitals often changes a share by 10 to 60% of itself, and typically moves a centre by 0.1 eV, or by 0.3 for an early metal's d and 0.7 for a metal's p."}, "notes": ["Our DFT code projects the states on free atoms' orbitals, made orthogonal by Löwdin's method, and our own script averages over energy, so counts and shares are approximate.", "A shell's centre is the mean energy of the middle 80% of its filled states, over all its element's atoms, and its marks are the means around their 10% and 90% points. Its count includes its share of the bonds, so a formally empty shell has one too.", "Energies are from the Fermi level, and states are counted down to −12 eV, or −17 for Zr 4d, Al 3p and B 2p. A shell may have gaps between its marks, so its centre is a mean and needn't be a level. Weight in a distant band can pull a mark far out, and the centre too.", "Densities of states are of both spins, and are converged to about 5%, except beside narrow peaks and in dips. Those at the Fermi level are averaged over about 0.1 eV, so beside a steep edge they take in its tail.", "The rest of the states lies in shells that aren't named, such as most elements' outer s, or in no orbital, as between the atoms. Most metals' empty p shells aren't projected on, so their neighbours' counts and shares take in part of that weight."], "structure": {"cell": {"a": 9.213, "c": 3.164}, "sites": [["Zr", "4g", 0.1757, 0.6757, 0], ["Rh", "2c", 0, 0.5, 0.5], ["Rh", "8j", 0.0701, 0.2172, 0.5], ["Al", "2a", 0, 0, 0], ["B", "4g", 0.3771, 0.8771, 0]], "relaxed_in": "r²SCAN", "starting_structure": "a calculated one from the Alexandria database"}, "values": {"filled_shells": {"Zr 4d": {"electrons_per_atom": 2.8, "centre_eV": -3.48, "lower_mark_eV": -6.5, "upper_mark_eV": -0.8}, "Rh 4d": {"electrons_per_atom": 8.2, "centre_eV": -3.69, "lower_mark_eV": -6.0, "upper_mark_eV": -1.8}, "Al 3p": {"electrons_per_atom": 2.2, "centre_eV": -3.83, "lower_mark_eV": -6.8, "upper_mark_eV": -1.3}, "B 2p": {"electrons_per_atom": 2.5, "centre_eV": -4.82, "lower_mark_eV": -6.8, "upper_mark_eV": -1.6}}, "states_at_the_fermi_level_per_eV_per_atom": 0.36, "mean_states_per_eV_per_atom_in_ranges_from_the_fermi_level": {"−1.5 to 0 eV": 0.33, "−0.3 to 0 eV": 0.33, "0 to 0.3 eV": 0.44, "0 to 1.5 eV": 0.73}, "shares_at_the_fermi_level_percent": {"Rh 4d": 51, "Zr 4d": 31, "B 2p": 7, "Al 3p": 4, "the rest": 8}, "states_at_the_fermi_level_per_eV_per_atom_of_its_element": {"Zr 4d": 0.56, "Rh 4d": 0.37, "Al 3p": 0.13, "B 2p": 0.13}}, "ground_state": {"method": "r²SCAN", "program": "our DFT code", "energy_above_hull_meV_per_atom": 48, "magnetic_order": "none"}, "notes_on_the_results": {"notes": ["Within 1.5 eV of the Fermi level the density of states, per eV and atom and averaged over about 0.1 eV, is highest (1.24) at +1.00 eV. It stays above half of that from +0.38 to +1.33 eV. Within 1.5 eV of the Fermi level it is lowest (0.19) at −0.55 eV."]}, "run_times": {"this_property": ["Our DFT code, r²SCAN single point with density of states (20 atoms, 176 k-points, 1,029-point k-mesh for the density of states): 49 s on 16 vCPUs (Intel Xeon)."]}}